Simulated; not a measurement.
{"formula": "Dy4GaSbS9", "space_group": "Aea2", "property": "an insulator's band gap by Slater's half-occupation idea, a semilocal stand-in for GW", "method": {"name": "the DFT-1/2 method, starting from the crystal as relaxed in r²SCAN", "program": "VASP 6.6.1; Quantum ESPRESSO 7.5 for the free atoms' tabulated potentials", "run_in": "PBEsol-1/2", "in_general": "Ferreira, Marques and Teles's method (2008) adds to PBEsol the change in an atom's potential on losing half an electron, cut off to give the widest gap. It is self-consistent, without spin–orbit coupling. Against Tran and Blaha's measured gaps (2017), ours average 0.3 eV too wide for 32 semiconductors (at worst 1.0), and too narrow for five wide-gap oxides (0.5), seven wide-gap halides (1.0), and copper(I) oxide and halides (0.9). Quantum ESPRESSO's atomic code gives that change in the potential, and VASP the levels. Our own scripts trim the change, add it to the PAW data, choose the shells and radii, and find the band edges.", "caveats": ["Its base functional and its rule for d shells were kept here partly because the alternatives overshot measured gaps further, and this crystal may have been among those compared.", "Our PAW files hold the 4f electrons of Dy in the core, as those of a trivalent ion, so its 4f moments and levels are left out unless a method treats that shell by name."]}, "values": {"band_gap_in_PBEsol-1/2_in_eV": 3.27, "excess_of_the_least_direct_gap_over_the_band_gap_in_PBEsol-1/2_in_eV": 0.01}, "structure": {"cell": {"a": 13.488, "b": 13.842, "c": 14.099}, "sites": [["Dy", "8b", 0.0995, 0.1716, 0], ["Dy", "8b", 0.1039, 0.1093, 0.4534], ["Dy", "8b", 0.1865, 0.1659, 0.719], ["Dy", "8b", 0.1883, 0.3902, 0.4919], ["Ga", "8b", 0.0903, 0.3947, 0.2272], ["Sb", "8b", 0.1141, 0.4204, 0.7634], ["S", "4a", 0, 0, 0.0081], ["S", "4a", 0, 0, 0.6341], ["S", "8b", 0.014, 0.1928, 0.8197], ["S", "8b", 0.0695, 0.254, 0.575], ["S", "8b", 0.0819, 0.0945, 0.257], ["S", "8b", 0.0996, 0.4093, 0.9366], ["S", "8b", 0.1886, 0.3005, 0.1322], ["S", "8b", 0.1968, 0.4866, 0.316], ["S", "8b", 0.2442, 0.2321, 0.3873], ["S", "8b", 0.2464, 0.0578, 0.0713]], "relaxed_in": "r²SCAN", "starting_structure": "a measured one from the Crystallography Open Database"}, "notes_on_the_results": {"notes": ["Band gap in PBEsol-1/2, by VASP, on the structure that r²SCAN gave: 3.27 eV, indirect, from a point near k = (0.42, 0, 0.11) to the zone-boundary point k = (0, 0, 1). The least direct gap is 3.28 eV, at the zone-boundary point k = (0, 0, 1). Here k is in the reciprocal axes of the conventional cell.", "In plain PBEsol, the valence top's projection on the atoms' orbitals is 81% S p. Half an electron was taken from S 3p.", "The radius was scanned on a coarser k-mesh, where plain PBEsol gives a gap of 2.15 eV. With S 3p's potential cut off at 1.57, 1.83 and 2.14 Å, the gap is 3.13, 3.27 and 3.08 eV, so 1.81 Å was taken, at the peak of a curve through those.", "With the correction, the projection is 87% S p at the valence top, and 33% Dy d, 19% Sb p, 16% S p and 12% Ga s at the conduction bottom.", "Band gap in r²SCAN itself, by our DFT code in the ground state: 2.61 eV, indirect, from a point near k = (0.35, 0.03, 0) to the zone-boundary point k = (0, 0, 1)."]}, "run_times": {"this_calculation": ["VASP, PBEsol-1/2 ground state and band-edge search, with the coarser runs that choose the correction (60 atoms, 8 k-points): 63 min on 60 vCPUs (Intel Xeon)."]}}